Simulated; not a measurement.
{"formula": "SnTaF7", "space_group": "P2_1/m", "property": "band gap", "method": {"name": "HSE06, without phonons or spin–orbit coupling, but for the values that name the coupling", "program": "dft", "known_error": "We have no test on such crystals, and in our tests on other compounds of early transition metals HSE06 was usually wider than the measured gap, mostly an edge of absorption, by 0.4 to 1.0 eV."}, "notes": ["HSE06's band edges were sought on its k-mesh, at points where the ground state's bands lie at or near their edges, and where its own levels pointed to a narrower gap. So a place that symmetry doesn't fix is usually taken from those bands, and is only rough.", "The change that spin–orbit coupling makes to the gap is from HSE06 made self-consistent with it.", "Coordinates of k are in the reciprocal axes of the conventional cell."], "caution": "The crystal's structure or ground state is in some doubt; see the notes after the results.", "values": {"band_gap_eV": 5.58, "gap_type": "indirect", "valence_top_at": "near k = (0.13, 0.12, −0.33)", "conduction_bottom_at": "zone-boundary point k = (0.5, 0, −0.5)", "least_direct_gap_eV": 5.62, "least_direct_gap_at": "near k = (0.33, 0, −0.33)", "band_gap_with_spin_orbit_eV": 5.45, "least_direct_gap_with_spin_orbit_eV": 5.51}, "structure": {"cell": {"a": 5.009, "b": 7.32, "c": 6.743, "beta": 92.66}, "sites": [["Sn", "2e", -0.0715, 0.25, 0.323], ["Ta", "2e", 0.4555, 0.25, 0.7972], ["F", "2e", 0.1607, 0.25, 0.9637], ["F", "2e", 0.5815, 0.25, 0.5115], ["F", "2e", 0.6205, 0.25, 0.0806], ["F", "4f", 0.2096, 0.0693, 0.6578], ["F", "4f", 0.3179, 0.545, 0.1981]], "relaxed_in": "r²SCAN", "starting_structure": "a calculated one from the Open Quantum Materials Database"}, "ground_state": {"method": "r²SCAN", "program": "dft", "energy_above_hull_meV_per_atom": 0, "band_gap_eV": 4.62, "band_gap_with_spin_orbit_eV": 4.49, "magnetic_order": "none"}, "notes_on_the_results": {"notes": ["The remaining notes are on the crystal's structure and ground state.", "The crystal's relaxation moved far from the starting structure."]}, "run_times": {"this_property": ["HSE06 single point with band energies, 2 runs (18 atoms): 15 s (16 k-points, bands at 3 k-points) and 29 s (24 k-points, bands at 9 k-points) on 16 vCPUs (AMD EPYC).", "HSE06+SOC single point with band energies (18 atoms, 16 k-points, bands at 3 k-points): 2.2 min on 16 vCPUs (AMD EPYC).", "Together these used 47 vCPU-minutes."]}}